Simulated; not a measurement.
{"formula": "W10O29", "space_group": "P2/m", "property": "an error bar on a formation energy", "method": {"name": "BEEF-vdW's ensemble, starting from the crystal as relaxed in r²SCAN+U (U = 3 eV on W)", "program": "VASP 6.6.1", "settings": {"compare": "elements"}, "run_in": "BEEF-vdW", "as_run": ["Energies in BEEF-vdW, by VASP. Each spread is one standard deviation over its ensemble of functionals, with the structures and densities held.", "The crystal was relaxed again in BEEF-vdW, from its ground state's magnetic order, and its volume grew by 3.3% and it lost its moments."], "by_quantity": ["formation energy: BEEF-vdW, with its ensemble's spread"], "in_general": "The crystal, its elements and competing phases are relaxed in BEEF-vdW, which has an ensemble of variants (Wellendorff et al., 2012). All variants are GGAs with the same dispersion, so their spread misses shared errors. Of our 124 nonmagnetic compounds, 65% had a measured enthalpy within one spread. BEEF-vdW's formation enthalpies averaged 0.18 eV per atom too shallow for insulators, 0.12 for carbides, nitrides and borides, and about right for intermetallics. VASP gives the energies, their parts, forces and stresses, and ASE makes the ensemble's members from the parts. Our own scripts step the structures to their minima, take differences between phases, and work out the members' spread and shares."}, "notes": ["Energies in BEEF-vdW, by VASP. Each spread is one standard deviation over its ensemble of functionals, with the structures and densities held.", "It wasn't set against any competing phase.", "BEEF-vdW is run without the Hubbard U that the ground state had on W, so a partly filled shell's gap may shrink or close.", "All the ensemble's functionals are GGAs, so its spread leaves out what a U or exact exchange would do to d or f electrons with moments. Our 124 test compounds had no moments."], "structure": {"cell": {"a": 12.139, "b": 3.775, "c": 23.65, "beta": 94.77}, "sites": [["W", "2m", 0.0115, 0, 0.8232], ["W", "2m", 0.1155, 0, 0.3299], ["W", "2m", 0.1424, 0, 0.9731], ["W", "2m", 0.176, 0, 0.619], ["W", "2m", 0.2358, 0, 0.4861], ["W", "2m", 0.276, 0, 0.1225], ["W", "2m", 0.3037, 0, 0.7732], ["W", "2m", 0.4028, 0, 0.2755], ["W", "2m", 0.4325, 0, 0.9255], ["W", "2m", 0.4747, 0, 0.5682], ["O", "1a", 0, 0, 0], ["O", "1d", 0.5, 0, 0], ["O", "2m", 0.0371, 0, 0.6381], ["O", "2m", 0.0507, 0, 0.2591], ["O", "2m", 0.081, 0, 0.8954], ["O", "2m", 0.1254, 0, 0.5322], ["O", "2m", 0.1263, 0, 0.1537], ["O", "2m", 0.1629, 0, 0.7907], ["O", "2m", 0.1719, 0, 0.4158], ["O", "2m", 0.2098, 0, 0.0505], ["O", "2m", 0.252, 0, 0.687], ["O", "2m", 0.2562, 0, 0.3124], ["O", "2m", 0.2908, 0, 0.9483], ["O", "2m", 0.3197, 0, 0.5735], ["O", "2m", 0.3346, 0, 0.2061], ["O", "2m", 0.3689, 0, 0.8446], ["O", "2m", 0.4012, 0, 0.4795], ["O", "2m", 0.4178, 0, 0.1028], ["O", "2m", 0.4576, 0, 0.7429], ["O", "2m", 0.4657, 0, 0.3618], ["O", "2n", 0.0209, 0.5, 0.8172], ["O", "2n", 0.1077, 0.5, 0.3385], ["O", "2n", 0.1445, 0.5, 0.9729], ["O", "2n", 0.1822, 0.5, 0.6108], ["O", "2n", 0.2517, 0.5, 0.488], ["O", "2n", 0.2699, 0.5, 0.129], ["O", "2n", 0.3122, 0.5, 0.7651], ["O", "2n", 0.3964, 0.5, 0.2854], ["O", "2n", 0.4374, 0.5, 0.9221], ["O", "2n", 0.4725, 0.5, 0.5625]], "relaxed_in": "r²SCAN+U (U = 3 eV on W)", "starting_structure": "a measured one from the Crystallography Open Database"}, "values": {"formation_energy_in_BEEF-vdW_in_eV_per_atom": -2.143, "spread_of_the_formation_energy_over_BEEF-vdW's_ensemble_in_eV_per_atom": 0.268}, "notes_on_the_results": {"notes": ["The crystal was relaxed again in BEEF-vdW, from its ground state's magnetic order, and its volume grew by 3.3% and it lost its moments.", "Formation energy: −2.143 eV per atom, with a spread of 0.268, from bcc W (space group Im-3m) and O₂ molecules."], "on_the_method": {"uncertainty_of_the_calculation": {"formation energy": "0.27 eV per atom"}}}, "run_times": {"this_calculation": ["VASP, BEEF-vdW single point, 4 runs (78 atoms): from 26 min (8 k-points, spin-polarised, light settings) to 3.8 h (48 k-points, spin-polarised) on 32 vCPUs, summing to 10 h.", "The learned potential PET-OMat, finite-difference Hessian to precondition DFT's relaxation (78 atoms): 32 s on 4 vCPUs (Intel Xeon).", "VASP, BEEF-vdW relaxation (78 atoms, 20 k-points, 10 steps): 5.6 h on 32 vCPUs (AMD EPYC).", "VASP, BEEF-vdW single point with its error ensemble (78 atoms, 48 k-points): 4.6 h on 32 vCPUs (AMD EPYC).", "VASP, BEEF-vdW single point with its error ensemble, 2 runs: 21 s (1 atom, 19×19×19 k-mesh) and 4.4 min (2 atoms, 1 k-point, spin-polarised) on 16 vCPUs (AMD EPYC).", "Together these used 654 vCPU-hours."]}}